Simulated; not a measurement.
{"step": "Hf(HCl)Cp(NH)Cl* → HfCp(NH)Cl* + HCl*", "abbreviations": {"Cp": "cyclopentadienyl, C5H5"}, "face": "HfN(100)", "about": "Part of a network of reactions for the thermal atomic layer deposition of HfN on itself. The slab was cut from the crystal at rev-vdW-DF2's lattice (a = 4.529 Å), and is 6.9 Å thick, with its lowest 50% of atoms held and Hf and N outermost. In rev-vdW-DF2 it had the lowest surface energy of 6 endings with the film's own formula, of 6 low-index faces that aren't polar, each in its smallest cell. In rev-vdW-DF2's tests of this slab with Cl, CO and an adatom, a finer k-mesh than the energies' moved an energy of adsorption by up to 0.02 eV (1.1%), a wider cell (where the site was the same) by 0.01 eV (0.6%), and more held layers by 0.07 eV (3.0%), where the percentages are of those energies' mean size. Its low work function can bring the program's warning of density in the vacuum, but 7.5 Å more vacuum moved the energies of NH₃, NH₂ and Br by at most 0.001 eV (0.1% of their binding). Vibrations are taken on a rigid slab, so by the reduced mass the stretch of a bond to one of its N, other than H's, can be a quarter or more too low.", "method": "Plane-wave PAW DFT in our DFT code. rev-vdW-DF2 made the structures and vibrations, from starts that learned potentials proposed, and r²SCAN+rVV10, optB88-vdW and RPBE are single points on those structures. optB88-vdW is close kin to rev-vdW-DF2, so their agreement shows little, and RPBE has no dispersion, so it binds large fragments too weakly. A star marks what is adsorbed. Each fragment is alone in its cell on a clean face, where a film that grows is crowded and rough. Energies are electronic, with no zero-point energy unless they say so. The slab is Hf40N40, with its lowest 40 atoms held, in a cell of 1.03 nm² by 27.5 Å, with a dipole correction. Its k-mesh is 2×2 shifted for structures and 3×3 for energies, which are extrapolated from a Gaussian smearing of 0.2 eV. Each energy had a search for lower electronic states. rev-vdW-DF2's also tested for a magnet, and the other methods have spin only where it found one. Wavenumbers are with the slab held still, so by the reduced mass the stretch of a bond to one of its atoms is too low, by up to about half where that atom is much the lighter. Reactants and products are each at their lowest found, and apart, from runs that aren't among those timed here. Atoms count as bonded within 1.22 times the sum of their covalent radii plus 0.1 Å, and hollows of different stacking aren't told apart.", "search": "The learned potential PET-MAD began 36 scans and 80 guesses with the bonds half made, and refined the lowest, which it also tried at 24 other places. Another learned potential climbed from 32 copies of the lowest tops. A second search began from a low pose of Hf(HCl)Cp(NH)Cl* that DFT had relaxed. DFT tried 5 of the lowest paths, and a lower one may exist. Moves between sites and conformers are taken to be faster than the step. One calculator jumped between all these structures, which is the likely cause of any warning on its trajectory's energy.", "known_errors": ["Against 15 barriers of small molecules on Ru, Rh, Ir and NiAl, derived from measurements (three are those of functionals that match molecular beams, one of them RPBE), the mean absolute error was 0.41 eV (46% of the mean size) in rev-vdW-DF2, 0.50 (55%) in r²SCAN+rVV10, 0.35 (39%) in optB88-vdW and 0.16 (18%) in RPBE. On average rev-vdW-DF2 put the 7 from the gas 0.56 eV (77%) too low, the 5 splittings on the surface 0.29 eV (31%) too low and the 3 recombinations 0.28 eV (22%) too high. In rev-vdW-DF2, 29 differences between them of over 0.2 eV (0.87 on average) were 58% off, and 86% had the right sign. So rev-vdW-DF2 missed our pass mark (0.2 eV and 25%, with differences under 50% off and 85% right in sign). RPBE met it. Trends between faces are barely tested. No measured case had a halogen, a precursor or a large ligand, or was on Mo or a silicide.", "In all 26 whole reactions that were checked against tabulated enthalpies (of metal halides, carbonyls and RuO₄), all four methods put the way from the gaseous precursor to the film too far uphill, by a mean 1.6 to 1.9 eV a molecule (47% to 57% of the mean size). Their spread doesn't show this error, and how it's shared among the steps is unknown.", "A random 162 steps were searched again on PET-MAD alone, about three times as hard and from another seed. In rev-vdW-DF2 its top was over 0.1 eV lower (about 14% of a typical barrier) in 24, and that much higher in 11. Only 10 of the lower ones were converged saddles that lead to the products, and those were at most 0.5 eV lower.", "As a test of the program alone, VASP made r²SCAN+rVV10 single points on the same structures for 1099 steps of smaller fragments without spin. Its barriers differed from our DFT code's by a mean 0.004 eV (0.6% of their mean size), and by at most 0.03."], "outcome": "On the lowest proposed path DFT couldn't converge this step's saddle, so the barrier is only an estimate, which may be too high or too low. The top is no stationary point: DFT relaxed it with its reacting coordinates held where PET-MAD's path was highest, and with springs on any other bond within the adsorbate that was about to part. ", "in_rev-vdW-DF2": {"apart": {"Hf(HCl)Cp(NH)Cl*": "Hf to 4 Hf and 1 N; C to 1 Hf (×2); C to 2 Hf (×3); Cl to 1 Hf; N to 1 Hf", "HfCp(NH)Cl*": "Hf to 4 Hf and 1 N; Cl to 1 Hf; N to 1 Hf"}, "at_the_top": {"bonds_to_the_slab_Å": {"Hf1–N(s)": [2.08], "Hf1–Hf(s)": [3.05, 3.13, 3.15, 3.17], "C2–Hf(s)": [2.43], "C4–Hf(s)": [2.5], "C6–Hf(s)": [2.4, 2.61], "C8–Hf(s)": [2.49, 2.52], "C10–Hf(s)": [2.38, 2.65], "Cl14–Hf(s)": [2.71], "N15–Hf(s)": [2.15]}, "own_bonds_Å": {"Hf1–C2": 2.34, "Hf1–C4": 2.26, "C2–C4": 1.57, "C4–C6": 1.52, "C6–C8": 1.5, "C2–C10": 1.51, "C8–C10": 1.49, "Cl12–H13": 1.3, "Hf1–Cl14": 2.54, "Hf1–N15": 1.98}, "bader_charge_e": -1.97, "bader_charges_e": {"Hf1": 1.99, "C2": -0.53, "C4": -0.52, "C6": -0.34, "C8": -0.35, "C10": -0.32, "Cl12": -0.33, "Cl14": -0.73, "N15": -1.46}, "work_function_eV": {"clean": 2.87, "with_it": 3.53}, "d_band_centre_of_the_bonded_atoms_when_clean_eV": 1.44, "largest_move_of_a_slab_atom_Å": 0.31, "wavenumbers_cm-1": "11i 30 53 82 96 108 159 170 172 184 247 252 280 294 298 342 347 368 384 408 436 523 542 647 680 709 729 755 766 821 874 895 905 938 1014 1025 1123 1180 1202 1237 1253 2659 2781 2844 2930 2937 2960 3434", "structure_Å": "Hf1 0.00 0.00 2.07; C2 -0.13 -2.32 2.37; H3 -0.70 -2.14 3.31; C4 1.35 -1.78 2.41; H5 1.66 -1.36 3.40; C6 2.24 -2.97 2.05; H7 3.17 -3.02 2.64; C8 1.40 -4.21 2.02; H9 1.69 -5.06 2.66; C10 -0.03 -3.79 2.06; H11 -0.74 -4.43 2.61; Cl12 -2.58 -1.41 5.48; H13 -2.69 -0.58 4.48; Cl14 -2.34 0.82 2.63; N15 1.08 1.65 2.17; H16 1.81 2.11 2.73; Hf(s) 1.08 2.01 0.06; Hf(s) 2.13 -1.24 0.10; Hf(s) -2.09 0.93 -0.07; Hf(s) -0.99 -2.27 0.10; N(s) 0.03 -0.09 0.00; Hf(s) 2.95 -4.12 0.07; Hf(s) 0.08 -5.08 0.06"}}, "notes": ["HCl* has no energy, as it relaxed to Cl* + H*."], "run_times": ["a search for a fragment's poses with the learned potential PET-MAD (96 atoms): 999 s on 16 vCPUs (AMD EPYC).", "a search for a step's saddles with the learned potential PET-MAD, 2 runs (96 atoms): 2,321 to 3,762 s each on 16 vCPUs (AMD EPYC).", "rev-vdW-DF2 search for a saddle and its ends in our DFT code, with the learned potential PET-MAD choosing the steps, 3 runs (96 atoms): 2,088 to 6,363 s each on 16 vCPUs (AMD EPYC, Intel Xeon).", "rev-vdW-DF2 relaxation of a slab in our DFT code (80 atoms): 41 s on 16 vCPUs (AMD EPYC).", "rev-vdW-DF2 single point on a slab in our DFT code, with a search for lower electronic states, 3 runs (80 to 96 atoms): 36 to 807 s each on 16 vCPUs (AMD EPYC, Intel Xeon).", "r²SCAN+rVV10 single point on a slab in our DFT code, with a search for lower electronic states, 2 runs (80 to 96 atoms): 324 to 328 s each on 16 vCPUs (Intel Xeon).", "optB88-vdW single point on a slab in our DFT code, with a search for lower electronic states, 2 runs (80 to 96 atoms): 90 to 99 s each on 16 vCPUs (AMD EPYC, Intel Xeon).", "RPBE single point on a slab in our DFT code, with a search for lower electronic states, 2 runs (80 to 96 atoms): 101 to 116 s each on 16 vCPUs (Intel Xeon).", "searches for saddles and their ends with a learned potential, and not DFT (96 atoms): 49 s on one shared H100.", "rev-vdW-DF2 relaxation of a held top in our DFT code, with the learned potential PET-MAD choosing the steps (96 atoms): 379 s on 16 vCPUs (Intel Xeon).", "rev-vdW-DF2 force constants of an adsorbate by finite differences in our DFT code, 3 runs (96 atoms): 760 to 865 s each on 16 vCPUs (AMD EPYC)."]}